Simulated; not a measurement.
{"formula": "HfAuZn", "space_group": "P-6m2", "property": "Bader charges", "method": {"name": "r²SCAN, with Bader's analysis of the density", "program": "our DFT code", "known_error": "In our tests on over 100 crystals, our DFT code's and VASP's mean charges of an element differed by 0.01 e in the median, and by about 0.3 e at most, in perchlorates, where our DFT code's match a calculation with all the electrons."}, "notes": ["A Bader charge is not an oxidation state: in a salt it's usually smaller, and in an alloy it also counts how the atoms share the space.", "Our own script averages the atoms' charges, and gives any maximum of the density on a bond between two like atoms of a non-metal or metalloid to those atoms.", "Electrons between the atoms, as in an electride, count as an atom's unless the density has a maximum there.", "The values leave out spin–orbit coupling."], "structure": {"cell": {"a": 4.47, "c": 3.019}, "sites": [["Hf", "1a", 0, 0, 0], ["Au", "1d", "1/3", "2/3", 0.5], ["Zn", "1f", "2/3", "1/3", 0.5]], "relaxed_in": "r²SCAN", "starting_structure": "a calculated one from the Alexandria database"}, "values": {"mean_charges_e": {"Hf": 1.53, "Au": -1.37, "Zn": -0.16}, "mean_basin_volumes_Å3": {"Hf": 14.6, "Au": 22.6, "Zn": 15.0}}, "ground_state": {"method": "r²SCAN", "program": "our DFT code", "energy_above_hull_meV_per_atom": 50, "magnetic_order": "none"}, "notes_on_the_results": {"notes": ["The remaining notes are on the crystal's structure and ground state.", "The crystal lies 50 meV per atom above another structure of this formula, one from OQMD in space group P-62m."]}, "run_times": {"this_property": ["Our DFT code, r²SCAN single point with Bader charges (3 atoms, 4,950 k-points): 27 s on 4 vCPUs (Intel Xeon)."]}}